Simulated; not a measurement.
{"formula": "Tl", "space_group": "P6_3/mmc", "property": "relaxed structure and ground state", "method": {"name": "PBEsol", "program": "dft", "in_general": "The crystal is relaxed with density functional theory in a plane-wave PAW code, using PBEsol, a GGA functional, with spin. DFT starts from a learned potential's guess (PET-MAD or PET-OMat) where that lies near the starting structure, and from the starting structure too where the guess goes far. A few collinear magnetic orders are tried wherever a moment survives, and the relaxation keeps the starting symmetry unless such an order lowers it. All this is at 0 K, for perfectly ordered crystals, without zero-point energy, spin–orbit coupling, a Hubbard U or long-range dispersion forces."}, "values": {"volume_Å3_per_atom": 28.57, "density_g_per_cm3": 11.88, "formation_energy_eV_per_atom": 0.0, "band_gap_eV": 0.0, "magnetic_order": "none"}, "structure": {"cell": {"a": 3.464, "c": 5.5}, "sites": [["Tl", "2c", "1/3", "2/3", 0.25]], "relaxed_in": "PBEsol", "starting_structure": "a measured one from the Crystallography Open Database", "before_relaxation": {"space_group": "P6_3/mmc", "cell": {"a": 3.456, "c": 5.525}, "sites": [["Tl", "2c", "1/3", "2/3", 0.25]]}}, "measured": ["Measured at 297 K: a = 3.456 Å and c = 5.525 Å (Wyckoff, Crystal Structures, volume 1, 1963; COD 9008519). The relaxed volume is the same."], "notes_on_the_results": {"notes": ["Relaxed Tl: space group P6_3/mmc, 2 atoms in the primitive cell, 28.57 Å³ per atom, 11.88 g/cm³", "Neighbours: Tl has 12 Tl (6 at 3.40 and 6 at 3.46 Å) [anticuboctahedron].", "Formation energy: 0.000 eV per atom, from hcp Tl (space group P6_3/mmc).", "Magnetism: no moments survive from a start with parallel spins.", "Band gap (PBEsol): none, so it is a metal. The density of states at the Fermi level, averaged over about 0.1 eV, is 0.40 per eV per atom."]}, "run_times": {"this_calculation": ["PBEsol single point (2 atoms, 196 k-points, spin-polarised): 2 s on 4 vCPUs (AMD EPYC).", "PBEsol relaxation, 2 runs (2 atoms): 10 s (1,764 k-points, 8 steps) and 13 s (4,332 k-points, 6 steps) on 4 vCPUs (AMD EPYC).", "PBEsol single point with band energies (2 atoms, 847 k-points, bands at 300 k-points): 3 s on 4 vCPUs (AMD EPYC).", "Together these used 1.9 vCPU-minutes."]}}